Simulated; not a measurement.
{"formula": "Sc3Cu2Al4", "space_group": "C2/m", "property": "orbital make-up of the electronic states", "method": {"name": "r²SCAN, with Löwdin's projections of the states", "program": "our DFT code", "known_error": "In our tests on 61 crystals, our DFT code and VASP agreed within 0.05 eV on a centre and 1 point on a share nine times in ten, but another choice of orbitals often changes a share by 10 to 60% of itself, and typically moves a centre by 0.1 eV, or by 0.3 for an early metal's d and 0.7 for a metal's p."}, "notes": ["Our DFT code projects the states on free atoms' orbitals, made orthogonal by Löwdin's method, and our own script averages over energy, so counts and shares are approximate.", "A shell's centre is the mean energy of the middle 80% of its filled states, over all its element's atoms, and its marks are the means around their 10% and 90% points. Its count includes its share of the bonds, so a formally empty shell has one too.", "Energies are from the Fermi level, and states are counted down to −12 eV, or −17 for Sc 3d and Al 3p. A shell may have gaps between its marks, so its centre is a mean and needn't be a level. Weight in a distant band can pull a mark far out, and the centre too.", "Densities of states are of both spins, and are converged to about 5%, except beside narrow peaks and in dips. Those at the Fermi level are averaged over about 0.1 eV, so beside a steep edge they take in its tail.", "The rest of the states lies in shells that aren't named, such as most elements' outer s, or in no orbital, as between the atoms. Most metals' empty p shells aren't projected on, so their neighbours' counts and shares take in part of that weight.", "The d shell of Sc is wide enough to take in part of the neighbours' states, so its weight in the filled states and at the Fermi level can be too high."], "values": {"filled_shells": {"Sc 3d": {"electrons_per_atom": 1.9, "centre_eV": -1.78, "lower_mark_eV": -4.9, "upper_mark_eV": -0.2}, "Cu 3d": {"electrons_per_atom": 9.7, "centre_eV": -3.36, "lower_mark_eV": -3.9, "upper_mark_eV": -2.6}, "Al 3p": {"electrons_per_atom": 2.6, "centre_eV": -2.69, "lower_mark_eV": -6.1, "upper_mark_eV": -0.7}}, "states_at_the_fermi_level_per_eV_per_atom": 0.63, "mean_states_per_eV_per_atom_in_ranges_from_the_fermi_level": {"−1.5 to 0 eV": 0.57, "−0.3 to 0 eV": 0.53, "0 to 0.3 eV": 0.65, "0 to 1.5 eV": 0.47}, "shares_at_the_fermi_level_percent": {"Sc 3d": 60, "Al 3p": 22, "Cu 3d": 6, "the rest": 12}, "states_at_the_fermi_level_per_eV_per_atom_of_its_element": {"Sc 3d": 1.13, "Cu 3d": 0.16, "Al 3p": 0.32}}, "structure": {"cell": {"a": 9.879, "b": 4.345, "c": 8.153, "beta": 116.65}, "sites": [["Sc", "2a", 0, 0, 0], ["Sc", "4i", 0.3321, 0, 0.3389], ["Cu", "4i", 0.3963, 0, 0.7263], ["Al", "4i", 0.0474, 0, 0.3748], ["Al", "4i", 0.2766, 0, 0.9329]], "relaxed_in": "r²SCAN", "starting_structure": "a calculated one from the Alexandria database"}, "ground_state": {"method": "r²SCAN", "program": "our DFT code", "energy_above_hull_meV_per_atom": 54, "magnetic_order": "none"}, "notes_on_the_results": {"notes": ["Within 1.5 eV of the Fermi level the density of states, per eV and atom and averaged over about 0.1 eV, is highest (0.68) at −1.05 eV. Within 1.5 eV of the Fermi level it is lowest (0.35) at +1.20 eV."]}, "run_times": {"this_property": ["Our DFT code, r²SCAN single point with density of states (9 atoms, 10×10×10 k-mesh, 18×18×18 k-mesh for the density of states): 64 s on 16 vCPUs (AMD EPYC)."]}}